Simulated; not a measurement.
{"formula": "GeSiS4", "space_group": "I-4", "property": "point defect", "of": {"defect": "Si vacancy"}, "method": {"name": "HSE06 supercell at one k-point, with the atoms held where r²SCAN left them after a search in PBEsol, and corrected for its size", "program": "VASP 6.6.1, with our DFT code for the band gap and the permittivities, and pydefect 0.10.1 for the correction", "known_error": "This sort of defect wasn't checked systematically, but donors' levels deeper than 0.1 eV were 0.3 eV from measured ones on average, and anion vacancies' 0.5 eV."}, "notes": ["Charges from +4 to −4 were calculated, in a supercell of 48 atoms whose images lie 11.2 Å apart. There, at one mean-value k-point, away from Γ, VASP relaxed 53 defect structures with PBEsol, and then, with r²SCAN, the best at each charge that the defect held. A relaxation stops, often at its first step in the second functional, once it is predicted to gain under 4 meV more in the first or 8 meV in the second, and that gain is counted. One that runs out of steps may have up to 50 meV left. The size correction (after Kumagai and Oba) uses a static permittivity of 7.2 to 8.6 by axis.", "At a charge of −2 or above, the vacancy's holes can bond the anions around it in many ways. So further starting structures brought those anions together, or moved one towards the empty site. The most promising new structures, if any, were also relaxed in r²SCAN, and count where it finds them clearly lower. A still lower one isn't ruled out.", "The remaining notes are on the crystal's structure and ground state.", "The gap in r²SCAN is typically 20 to 30% too narrow, by our tests."], "caution": "Some of these results are doubtful; see the notes after them.", "values": {"host_band_gap_eV": 3.58, "stable_charges": [2, 0, -2], "further_charges_may_be_stable": true, "transition_levels": [{"charges": "+2/0", "above_valence_band_eV": 0.92, "below_conduction_band_eV": 2.66}, {"charges": "0/-2", "above_valence_band_eV": 2.72, "below_conduction_band_eV": 0.86}]}, "structure": {"cell": {"a": 5.616, "c": 8.853}, "sites": [["Ge", "2a", 0, 0, 0], ["Si", "2c", 0, 0.5, 0.25], ["S", "8g", 0.223, 0.2591, 0.1288]], "relaxed_in": "r²SCAN", "starting_structure": "a calculated one from the Alexandria database"}, "ground_state": {"method": "r²SCAN", "program": "our DFT code", "energy_above_hull_meV_per_atom": 9, "magnetic_order": "none"}, "notes_on_the_results": {"notes": ["VASP then ran HSE06 on seven of the defect's structures and on the perfect cell, with the atoms held. Those are the states that were stable in r²SCAN or might become so, and the hybrid hasn't tested any other charge. The valence-band top is the perfect cell's highest level, moved by r²SCAN's step from its k-point to the true top, and the gap of 3.6 eV is HSE06's by our DFT code.", "A hybrid can put a charge's structures and spins in another order than r²SCAN does, and tends to favour bonds between anions. So any other one that r²SCAN had relaxed was to be repeated too, if by r²SCAN's differences of energy it would come within 0.2 eV of being stable in HSE06, within 0.5 eV at a charge that HSE06 hadn't yet run, or within 0.8 eV where it has more such bonds than r²SCAN's choice. That added three runs, at a charge of +1, 0 and −2, but none of them changes the stable states.", "As the Fermi level rises through the gap, the defect's charge goes from +2 to 0, then −2. (+2/0) lies 0.92 eV above the valence-band top and 2.66 eV below the conduction-band bottom. It takes more than one electron at once (negative U), and there the charge +1 lies 0.41 eV higher. (0/−2) lies 2.72 eV above the valence-band top and 0.86 eV below the conduction-band bottom. It takes more than one electron at once (negative U), and there the charge −1 lies 0.22 eV higher.", "At a charge of −2, one S atom nearby moves 1.7 Å, into the empty site, and then has 2 S at 2.04 to 2.07 Å. At a charge of 0, its 4 nearest S (at first 2.13 Å away) move about 0.35 Å inwards, and 4 atoms have between them formed 2 S–S bonds of 2.07 Å. At a charge of +2, one S atom nearby moves 2.1 Å, into the empty site, and then has 3 S at 2.06 to 2.11 Å.", "Where this defect's charge is +3, −2 or −3, an atom has left its site, or a carrier lies some way off, so the defect has no clear centre. The size correction's point charge is then put at whichever of several places, among the defect's parts, makes the correction largest. One point charge describes so extended a defect only roughly, so those energies and their levels are less sure.", "At a charge of +2 it has in effect become S on Si's site beside a vacancy of S. No barrier to that change was calculated, so a plain vacancy may persist, with other levels. Only the nearest neighbours are listed, so longer bonds may be left out.", "The study in r²SCAN has these doubts, which the hybrid hasn't tested. With the Fermi level at the conduction-band bottom, Ge on Si's site and a distant vacancy of Ge together may cost less, so there this vacancy may turn into such a pair.", "HSE06 often makes so wide a gap too narrow, by a few tenths of an eV or, in the widest, by over 2 eV, so levels may lie further from one edge or both than is given, and one just inside the true gap may be missed."]}, "run_times": {"this_property": ["Our DFT code, r²SCAN single point (6 atoms, 4×4×4 k-mesh): 13 s on 4 vCPUs (AMD EPYC 7571).", "Our DFT code, HSE06 single point with band energies (6 atoms, 4×4×4 k-mesh, bands at 2 k-points): 17 s on 16 vCPUs (AMD EPYC).", "Our DFT code, r²SCAN single point with band energies (6 atoms, 5×5×5 k-mesh, bands at 4 k-points): 7 s on 4 vCPUs (AMD EPYC).", "Our DFT code, r²SCAN DFPT Γ-point phonons, permittivity and Born charges with their ground state (6 atoms, 4×4×4 k-mesh, further k-points of its own for the field's response): 29 s on 4 vCPUs (Intel Xeon Platinum 8488C).", "pydefect, finite-size charge corrections, 63 runs: 1 to 4 s each on 4 vCPUs, summing to 2.2 min.", "Its runs, timed or not, include those on the perfect crystal, and the semilocal search for the defect's structures."]}}